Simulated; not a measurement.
{"formula": "SrRuO3", "space_group": "Pm-3m", "property": "dilute substitutional solute", "of": {"solute": "Te"}, "method": {"name": "r²SCAN supercell, relaxed in a fixed cell and corrected for its strain", "program": "dft", "known_error": "In pure non-magnetic metals, plain r²SCAN missed 22 measured heats of solution by 0.13 eV on average and up to 0.5, 32 changes of volume by 0.6 Å³ and up to 3.8, with transition metals' the worst, and 18 bindings with a vacancy by 0.07 eV and up to 0.2, and all three heats at saturation were 0.3 to 0.7 eV too high; no compound was checked; no magnet was checked in this functional."}, "notes": ["One atom of Te took the place of one of Ru or Sr or O in a ferromagnetic supercell of 60 atoms that repeats every 9.6 Å, and the atoms were relaxed in the fixed cell. Each of three unlike sites was calculated.", "No site between the atoms was calculated. Each relaxation kept its starting symmetry, so a lower form with less would have been missed. Zero-point motion and the entropy of vibrations are left out.", "The remaining notes are on the crystal's structure and ground state.", "A real form can lie above another if it is made at high pressure or temperature. DFT can also misrank two forms, as r²SCAN puts rutile above anatase, and hcp Co above bcc.", "Without a U, r²SCAN can turn an insulating oxide or halide with moments into a metal.", "r²SCAN can give a metal moments that are too large, or that the real one lacks, and can choose the wrong order."], "caution": "The crystal's structure or ground state is in some doubt; see the notes after the results.", "values": {"heat_of_solution_from_its_element_eV": null, "heat_of_solution_at_saturation_eV": null, "change_of_volume_Å3_per_solute_atom": null}, "structure": {"cell": {"a": 3.938}, "sites": [["Sr", "1a", 0, 0, 0], ["Ru", "1b", 0.5, 0.5, 0.5], ["O", "3c", 0, 0.5, 0.5]], "relaxed_in": "r²SCAN", "starting_structure": "a calculated one from the Materials Project"}, "ground_state": {"method": "r²SCAN", "program": "dft", "energy_above_hull_meV_per_atom": 26, "magnetic_order": "ferromagnetic"}, "notes_on_the_results": {"notes": ["With the Te on Ru, a check fails. The crystal itself has a lower form, into which the defect lets it relax. With the atom put back, the supercell of 60 atoms relaxes to 22 meV per atom under the crystal, or 1.32 eV in all. There O has moved furthest, by 0.34 Å, and to within 0.1 Å the space group is Imma. The electrons or holes that it frees crowd the bands of so small a supercell, which can make its energy far too high. So the numbers below are only as calculated, and none counts as a value.", "Its heat of solution on Ru is 0.32 eV, counted from trigonal Te (space group P3_121). That is for the growth of the host that favours the solute most, with a chemical potential, counted from the element at 0 K, of −0.78 eV for Ru, in equilibrium with solid Sr₅Ru₄O₁₅ (structure by analogy). It would be 2.74 eV on Sr and 5.80 eV on O, in the growth that favours each. So those differences aren't site preferences. In a growth in which the host is poorest in Ru, the Te prefers the site of Ru to that of Sr by 2.42 eV. In a growth in which the host is poorest in Sr, the Te prefers the site of Ru to that of Sr by 2.42 eV. In a growth in which the host is poorest in O, the Te prefers the site of Ru to that of Sr by 2.03 eV. At saturation the heat on Ru is 1.60 eV, with chemical potentials, counted from the elements at 0 K, of −0.56 eV for Te and −0.07 eV for Ru, in equilibrium with solid RuO₂ from the Materials Project, solid RuTe₂ from the Materials Project and solid Sr₃TeO₆ from the Materials Project. The higher that is, the less dissolves.", "Relaxing moves the nearest atoms: 6 O by 0.03 Å inwards on average. That counts only the distance from the site, and the whole move is up to 0.46 Å. By the cell's stress and the host's bulk modulus, each atom of Te would swell the crystal by 6.2 Å³, or 51% of a mean atom's volume. For the fixed cell's strain, 0.02 eV has been taken off its energy there. The Te has next to no moment. It changes the crystal's net moment by −5.27 μB.", "The remaining notes are on the crystal's structure and ground state.", "The crystal lies 26 meV per atom above another structure of this formula, one from the Materials Project in space group Pnma.", "The ground state leaves out spin–orbit coupling, which is strong on Ru, and can change or remove the moments, and with them the order and any gap."]}, "run_times": {"this_property": ["Choice of a supercell: 3 s on 16 vCPUs (AMD EPYC).", "r²SCAN single point, 3 runs (5 atoms, 2,592 k-points, spin-polarised): 44 to 59 s each on 4 vCPUs (AMD EPYC), summing to 2.7 min.", "r²SCAN single point, 6 runs (60 atoms, 6×6×6 k-mesh, spin-polarised): 3.1 to 6.4 min each on 16 vCPUs (AMD EPYC), summing to 28 min.", "r²SCAN relaxation in a fixed cell, 6 runs (60 atoms, 3×3×3 k-mesh, spin-polarised): from 69 s (6 steps) to 2.4 min (9 steps) on 16 vCPUs (AMD EPYC), summing to 11 min.", "Together these used 10 vCPU-hours.", "Its runs, timed or not, include those on the perfect crystal, but not any shared ones behind its elements' energies and its competing phases."]}}